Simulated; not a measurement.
{"formula": "Ag2GaAl", "space_group": "C2/c", "property": "optical response and colour of a metal", "method": {"name": "r²SCAN", "program": "dft", "known_error": "In our tests on 21 metals, its reflectance near 633 nm missed the measured one by 4 percentage points in the median, but by 19 to 28 in copper, TiN and AuAl₂, and in an earlier test by 38 in VN."}, "notes": ["The spectrum is that of independent particles, without local fields or spin–orbit coupling. The free electrons' damping isn't calculated, but taken as 0.1 eV. The transitions between bands are smeared by 0.1 eV, and their lifetimes, which would smooth peaks and dips, are left out.", "A reflectance is a flat surface's at normal incidence, and the colour is that of its mirror reflection in daylight. They and ε are means over polarisations. The film is free-standing and has that mean ε, and the sunlight is AM1.5G. The sphere is far smaller than the wavelength, and a value for a range is a mean over photon energy.", "r²SCAN puts the filled d bands of Ag too high, so any transitions from them begin too low, in a true metal by some tenths of an eV.", "The lowest plasmon is taken as the first energy at which ε₁ rises through zero with an ε₂ under 2, or under 5 if that zero is sharp. The strongest peak of energy loss can lie far higher. Over 8 eV ε₁ often grazes zero, so the plasmon can be many eV wide, and another zero could have counted. Its energy hasn't been tested against measurement."], "structure": {"cell": {"a": 5.756, "b": 9.53, "c": 5.629, "beta": 120.43}, "sites": [["Ag", "8f", 0.2464, 0.0505, 0.241], ["Ga", "4e", 0, 0.2986, 0.25], ["Al", "4e", 0, 0.7967, 0.25]], "relaxed_in": "r²SCAN", "starting_structure": "a calculated one from the Alexandria database"}, "values": {"unscreened_plasma_energy_of_free_electrons_eV": 6.92, "least_unscreened_plasma_energy_over_polarisations_eV": 6.65, "polarisation_of_plasmon_and_onset": "none, as they are those of the mean ε", "lowest_plasmon_eV": 11.34, "interband_onset_eV": null, "reflectance_percent": {"450 nm": 74, "550 nm": 72, "633 nm": 72, "650 nm": 72}, "permittivity_at_633_nm": {"ε1": -21, "ε2": 28}, "interband_ε2": {"0.5 eV": 69, "0.75 eV": 50, "1 eV": 44, "1.25 eV": 49, "1.5 eV": 42, "2 eV": 27, "3 eV": 13, "5 eV": 3.2}, "plasmonic_quality_−ε1/ε2_at_633_nm": 0.72, "colour_CIELAB": {"L*": 88, "a*": 0, "b*": -1, "C*": 1}, "sunlight_absorbed_by_an_opaque_piece_percent": 25, "daylight_through_a_10_nm_film_percent": 15, "width_of_hyperbolic_range_eV": 0.0, "absorption_of_a_small_sphere_in_water_um2_per_um3": {"400 to 700 nm": 8.7, "700 to 1350 nm": 3.0}, "mean_interband_ε2_from_800_to_2500_nm": 49}, "ground_state": {"method": "r²SCAN", "program": "dft", "energy_above_hull_meV_per_atom": 38, "magnetic_order": "none"}, "notes_on_the_results": {"notes": ["The free electrons' plasma energy is 6.92 eV (7.1 at 19° from c, 7.0 at 11° from a and 6.7 along b). With the transitions between bands, the lowest plasmon lies at 11.34 eV, where the mean ε₁ rises through zero and ε₂, with the free electrons' part, is 1.3.", "The mean ε₂ of the transitions between bands is already over 1 at 0.3 eV, the lowest energy that is looked at, so no onset is given. A clear window, in which it stays under 1 just above the plasmon, is looked for only where the plasmon lies under 5 eV.", "At 633 nm, by axis, ε is −32 + 30i along c, −25 + 34i perpendicular to the bc plane and −5.0 + 21i along b. Depending on the polarisation, the reflectance runs from 60 to 80%, a contrast of 21 points by the unrounded values.", "The absorption of a small sphere of it in water has no strong, clear peak between 0.5 and 5 eV, but rises to 185 μm² per μm³ by 5 eV. The sphere's plasmon needs ε₁ near −3.5 and a small ε₂."]}, "run_times": {"this_property": ["r²SCAN single point with independent-particle optics (8 atoms, 8×8×8 k-mesh, 98 bands, k·p interpolation between the k-points): 2.2 min on 4 vCPUs (AMD EPYC)."]}}